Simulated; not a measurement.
{"formula": "NbSe2", "space_group": "R3m", "property": "band gap", "method": {"name": "HSE06, without phonons or spin–orbit coupling", "program": "dft", "known_error": "In our tests HSE06 left no gap in two magnets that are measured to have one of about 1 eV or more."}, "notes": ["The calculation keeps the crystal's symmetry, so it could miss a gap that needs orbitals or charges to order, or atoms to pair.", "Spin–orbit coupling, which is left out, can open a gap in a partly filled 4d or 5d shell.", "An atomic sphere holds only a third to three quarters of a 4d or 5d ion's spin.", "The remaining notes are on the crystal's structure and ground state.", "r²SCAN+rVV10 can give a metal moments that are too large, or that the real one lacks, and can choose the wrong order."], "caution": "The crystal's structure or ground state is in some doubt; see the notes after the results.", "values": {"band_gap_eV": 0.0, "sizes_of_the_largest_moments_within_atomic_spheres_μB": {"Nb": 0.61}}, "measured": ["Measured on NbSe2 (trigonal prismatic polymorph): band gap 0 eV (a metal, no gap).", "Measured on NbSe2 (P63/mmc): band gap 0 eV (a metal, no gap)."], "structure": {"cell": {"a": 3.473, "c": 19.383}, "sites": [["Nb", "3a", 0, 0, 0], ["Se", "3a", 0, 0, 0.2474], ["Se", "3a", 0, 0, 0.4196]], "relaxed_in": "r²SCAN+rVV10", "starting_structure": "a calculated one from the Alexandria database"}, "ground_state": {"method": "r²SCAN+rVV10", "program": "dft", "energy_above_hull_meV_per_atom": 0, "band_gap_eV": 0.0, "magnetic_order": "ferromagnetic", "kind_of_order_is_decided_in_this_method": false}, "notes_on_the_results": {"notes": ["It isn't counted as a half-metal in HSE06: the minority spin has a gap of 0.63 eV, but the Fermi level lies at or beyond its upper edge.", "The remaining notes are on the crystal's structure and ground state.", "The crystal's relaxation began in space group Fmm2 with 3 atoms in the primitive cell, and didn't keep that symmetry, though it ended within 0.03 Å of some that it had lacked.", "The magnetic order is undecided, since the lowest states are too close to rank with confidence."]}, "run_times": {"this_property": ["HSE06 single point with band energies, 2 runs (3 atoms, 256 k-points, bands at 7 k-points, spin-polarised): 43 to 44 s each on 16 vCPUs (AMD EPYC).", "PBEsol+U single point, 4 runs (3 atoms, 50 k-points, spin-polarised): 5 to 6 s each on 4 vCPUs (AMD EPYC), summing to 22 s.", "PBEsol+U search for the lowest filling of the orbitals (3 atoms, 50 k-points, spin-polarised, light settings): 6 s on 4 vCPUs (AMD EPYC).", "Together these used 25 vCPU-minutes."]}}